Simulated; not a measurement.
{"material": "amorphous Fe₈₀B₁₅Cr₅", "nominal_atomic_percent": {"B": 15.0, "Cr": 5.0, "Fe": 80.0}, "how_its_cells_were_made": "The learned potential PET-OMat-S 1.0 cooled 4 melts of about 100 atoms (starting temperature 2500 to 2700 K) at 69 to 74 K/ps, with its pressure corrected to DFT's, to 45% of their starting temperature, and then to 300 K in a few ps. VASP, in r²SCAN at one k-point, with collinear spin from a ferromagnetic start, then relaxed each glass's atoms and volume at 0 K. So fast a quench leaves more disorder than a real glass has, and the composition may really crystallise or unmix.", "cell": "Number 2 of 4. One cell's values scatter about the glass's.", "atoms_in_the_cell": {"B": 14, "Cr": 5, "Fe": 78}, "structure": {"method": "A learned potential's quench, relaxed in r²SCAN by VASP.", "cubic_cell_side_angstrom": 10.242, "positions_angstrom": {"B": [[0.87, 2.52, 7.25], [9.71, 8.91, 5.83], [4.9, 5.69, 1.43], [3.03, 10.12, 6.71], [3.33, 5.91, 8.58], [9.89, 6.37, 1.05], [6.5, 5.17, 7.32], [5.93, 3.88, 9.54], [9.87, 4.93, 8.2], [7.46, 3.29, 2.06], [5.94, 2.21, 4.58], [1.09, 6.5, 5.88], [0.32, 1.36, 4.22], [9.81, 2.06, 0.67]], "Cr": [[1.1, 2.43, 9.46], [1.4, 5.33, 0.05], [1.41, 3.45, 4.02], [9.89, 0.6, 6.92], [3.27, 8.09, 5.22]], "Fe": [[8.2, 8.07, 4.63], [7.47, 8.96, 2.37], [5.56, 8.47, 8.88], [8.74, 0.35, 4.51], [1.16, 6.42, 8.01], [6.32, 0.1, 4.62], [9.14, 2.72, 8.17], [8.29, 5.07, 2.64], [3.85, 0.33, 4.67], [5.75, 7.95, 4.79], [7.49, 1.72, 6.12], [1.75, 0.04, 8.53], [7.65, 9.23, 6.62], [0.73, 4.51, 6.38], [5.12, 2.12, 9.16], [4.21, 0.11, 8.56], [7.15, 5.87, 5.12], [7.81, 3.31, 4.27], [2.97, 2.09, 7.89], [1.16, 0.24, 0.92], [5.81, 0.2, 0.53], [2.54, 9.18, 2.96], [9.65, 5.26, 4.56], [6.68, 1.48, 2.73], [4.53, 4.21, 7.8], [3.83, 7.09, 2.66], [3.41, 6.74, 0.26], [8.37, 4.4, 6.6], [0.56, 7.74, 4.4], [6.75, 3.07, 7.82], [1.35, 8.21, 9.65], [7.67, 8.96, 9.81], [7.54, 2.42, 0.03], [2.04, 1.73, 5.74], [9.32, 4.19, 0.55], [3.19, 1.46, 0.07], [9.4, 6.87, 6.54], [7.84, 4.89, 8.99], [6.99, 0.59, 8.35], [6.63, 4.82, 0.9], [9.52, 0.56, 9.47], [2.08, 5.81, 4.18], [1.9, 1.23, 3.09], [1.46, 7.37, 1.85], [3.47, 9.17, 0.52], [8.55, 0.61, 1.4], [0.54, 5.05, 2.42], [9.75, 2.65, 5.52], [4.53, 5.68, 4.62], [5.16, 6.71, 6.9], [5.47, 6.0, 9.31], [9.56, 2.53, 2.69], [10.17, 9.6, 2.92], [9.64, 8.56, 0.77], [5.15, 9.36, 6.64], [5.21, 2.87, 1.26], [1.65, 2.99, 1.43], [7.41, 7.08, 7.82], [6.43, 6.68, 2.87], [3.15, 4.75, 2.24], [2.04, 4.2, 8.2], [9.56, 8.73, 8.18], [3.32, 8.08, 8.09], [1.3, 8.45, 6.84], [5.82, 3.92, 5.72], [9.22, 7.2, 2.75], [3.95, 2.69, 3.79], [4.91, 1.67, 6.49], [1.31, 9.92, 5.04], [5.08, 9.17, 2.8], [5.61, 7.75, 0.91], [3.73, 4.17, 10.12], [5.8, 4.24, 3.19], [7.84, 6.79, 0.7], [3.21, 3.83, 5.79], [2.94, 6.0, 6.56], [9.49, 6.61, 9.33], [4.02, 0.91, 2.15]]}}, "density": {"method": "The volume that VASP's r²SCAN gave after the learned potential's quench.", "known_error": "Against 31 measured amorphous metals it was 3% high on average, and its root-mean-square error in a change was 9%.", "g_per_cm3": 7.37}}